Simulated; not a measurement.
{"molecule": "GaHI2", "what": "The cross section and rate for the ionisation of hydridodiiodogallium by electrons, with its polarisability, in the gas", "formula": "HGaI2", "about": "Each species is calculated as one molecule in vacuum, in its lowest form found. Molecules are chosen to fill series, and some have never been made.", "series": ["The ions of MHI2, in the gas", "The ions of GaI2X, in the gas", "The ions of GaHX2, in the gas", "The ions of GaH₃₋ₙIₙ, in the gas", "The ions of GaHIₙ, in the gas"], "method": {"structure": "The lowest form found of the neutral, a singlet, from starts that the learned potential OrbMol-v2 proposed. It was relaxed in ωB97X-D3(BJ), in PySCF.", "cross_section": "The binary-encounter-Bethe (BEB) model of Kim and Rudd (Phys. Rev. A 50, 3954), a formula with no fitted constant, on the binding and kinetic energies of Hartree–Fock orbitals from PySCF 2.15.1. Those are in def2-TZVP. The level with the largest share (92%) of the orbital that ωB97X-D3(BJ)'s ion lacks is moved to ωB97M-V's vertical ionisation energy, as is any that lies above that, and the others keep Hartree–Fock's energies, which are often too deep. The rates depend strongly on those levels, so they're rougher than the peak. It's the total over all the ions that a collision gives, but leaves out excitation followed by autoionisation. Orbitals of like energies are listed together. Atoms beyond Ne have that basis uncontracted, and SBKJC core potentials, after Huo and Kim (Chem. Phys. Lett. 319, 576). Ionisation from those cores is left out.", "on_G₀W₀'s_levels": "The same sum, on ωB97X-D3(BJ)'s orbitals in that basis, with their binding energies from PySCF's G₀W₀ (density-fitted, by analytic continuation), and with no level moved. Each estimates a band of the photoelectron spectrum, without spin–orbit coupling, though beyond about 20 eV a real band often breaks up into satellites. Levels that DFT puts deeper than 40 eV only keep DFT's energies, and are marked so. A level's make-up is Löwdin's, in the free atoms' orbitals.", "dipole_and_polarisability": "ωB97M-V without its VV10 term, in PySCF, with all electrons in x2c-TZVPPall and diffuse functions. The polarisability is the electronic part alone, from the dipole in small static fields."}, "checks_against_measurements": ["On 13 measured peak cross sections of main-group molecules (etchants, CO2 and halides of Si, Ga, Ge and Sn), BEB on Hartree–Fock's levels is off by a mean of 1.54 Å² (20.6%), and it misses the limits that were set beforehand (20% in values, 50% in their differences, and 85% of those with the right sign). Its mean signed error is -9.8%, and its largest is 3.71 Å². Its differences between related molecules are 38% off, and 10 of the 11 that are clearly not zero have the right sign. On those 13, BEB on G₀W₀'s levels is off by 22.7%, and misses the limits too. On 7 more (alcohols, oxides of nitrogen and C2H2), which are too few to judge, the two are off by 12.5% and 20.6%, or 16.1% and 19.5% with a rough value for SiMe4.", "The rates, and the cross sections away from the peak, aren't checked.", "On 240 measured photoelectron bands up to 20 eV, of 50 small closed-shell molecules with no metal (matched in order), G₀W₀ is off by a mean of 0.24 eV (1.6%) and at most 1.0 eV, which passes the limit of 3% that was set beforehand. On 58 measured first bands of closed shells, many with heavy atoms, G₀W₀ is off by a mean of 0.15 eV (1.3%) and at most 0.5 eV, which passes the limit of 3% that was set beforehand. Radicals' aren't checked.", "On 16 measured polarisabilities (of hydrides, halides, three metallocenes and OsO4), ωB97M-V is off by a mean of 0.31 Å³ (3.6%), which passes the limit of 6% that was set beforehand, as do its trends. It had no case like this one, so this counts as unchecked."], "vertical_ionisation_energy_eV": {"ωB97M-V": 9.56, "PBE0-D3(BJ)": 9.3, "r²SCAN-D4": 9.19, "B2GP-PLYP-D3(BJ)": 9.5, "CCSD(T)": 9.53}, "Hartree–Fock_orbitals_[binding_eV,kinetic_eV,electrons]": [[10.1, 14.7, 2, "moved to the ionisation energy"], [10.4, 13.9, 2], [10.5, 16.3, 2], [10.9, 12.6, 2], [11.8, 16.8, 2], [12.6, 16.5, 2], [16.2, 17.3, 2], [24.2, 13.8, 2], [24.8, 12.3, 2], [33.7, 351.0, 10], [124.9, 166.8, 6], [180.9, 88.6, 2]], "BEB_cross_section_Å²": {"10 eV": 0.094, "12 eV": 1.31, "15 eV": 3.97, "20 eV": 7.49, "30 eV": 11.3, "50 eV": 13.4, "70 eV": 13.3, "100 eV": 12.3, "200 eV": 9.11, "500 eV": 5.21, "1000 eV": 3.16}, "its_peak": {"eV": 56, "Å²": 13.5}, "BEB_rate_coefficient_for_Maxwellian_electrons_m³_per_s": {"kT = 2 eV": {"value": 6.5e-16, "with_the_methods'_highest_and_lowest_ionisation_energies": [6.5e-16, 7.1e-16]}, "kT = 3 eV": {"value": 4.8e-15, "with_the_methods'_highest_and_lowest_ionisation_energies": [4.8e-15, 5.1e-15]}, "kT = 5 eV": {"value": 2.7e-14, "with_the_methods'_highest_and_lowest_ionisation_energies": [2.7e-14, 2.9e-14]}, "kT = 10 eV": {"value": 1.2e-13, "with_the_methods'_highest_and_lowest_ionisation_energies": [1.2e-13, 1.2e-13]}}, "on_G₀W₀'s_levels": {"G₀W₀_levels_[binding_eV,kinetic_eV,electrons,make-up]": [[9.8, 15.4, 2, "99% I 5p"], [10.0, 14.5, 2, "99% I 5p"], [10.1, 18.1, 2, "89% I 5p"], [10.6, 13.0, 2, "86% I 5p"], [11.4, 17.8, 2, "80% I 5p"], [12.0, 17.3, 2, "45% I 5p, 25% Ga 4p"], [15.3, 18.8, 2, "40% Ga 4s, 24% I 5p"], [20.9, 19.8, 2, "83% I 5s"], [21.6, 17.2, 2, "80% I 5s"], [27.5, 350.4, 10, "99% Ga 3d"], [106.8, 165.7, 6, "100% Ga 3p", "DFT's"], [157.7, 87.9, 2, "99% Ga 3s", "DFT's"]], "BEB_cross_section_Å²": {"10 eV": 0.0393, "12 eV": 1.51, "15 eV": 4.32, "20 eV": 7.96, "30 eV": 12.0, "50 eV": 14.3, "70 eV": 14.1, "100 eV": 13.0, "200 eV": 9.73, "500 eV": 5.6, "1000 eV": 3.41}, "its_peak": {"eV": 56, "Å²": 14.4}, "BEB_rate_coefficient_for_Maxwellian_electrons_m³_per_s": {"kT = 2 eV": 7.2e-16, "kT = 3 eV": 5.3e-15, "kT = 5 eV": 3e-14, "kT = 10 eV": 1.3e-13}, "agreement": "Its first level, at 9.80 eV, is within 1% of ωB97M-V's vertical ionisation energy without its spin–orbit shift. Its peak is 6% above that on Hartree–Fock's levels, and its rate at kT = 3 eV is 9% above theirs."}, "in_ωB97M-V": {"dipole_moment_D": 1.04, "mean_polarisability_Å³": 15.0}, "atoms_in_ωB97X-D3(BJ)_Å": "Ga 0.000 0.000 0.000; H 1.531 -0.172 0.160; I -1.329 -1.516 -1.392; I -1.221 1.802 1.124", "run_times": ["ωB97X-D3(BJ) relaxations of a neutral species, with its vibrations, and its single points in four functionals and with spin–orbit coupling, and its ions at that structure, its Hartree–Fock orbitals and its dipole in small fields, in PySCF (4 atoms): 387 s on 4 vCPUs (AMD EPYC).", "ωB97X-D3(BJ) single points of a neutral and its cation, with the neutral's Hartree–Fock orbitals and G0W0 levels, in PySCF (4 atoms): 66 s on 4 vCPUs (AMD EPYC)."]}